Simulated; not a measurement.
{"formula": "Li5CrCl8", "space_group": "Cmmm", "property": "orbital make-up of the electronic states", "method": {"name": "r²SCAN+U (U = 1 eV on Cr), with Löwdin's projections of the states", "program": "our DFT code", "known_error": "In our tests on eleven compounds of Cr to Ni, VASP's U, which acts on other orbitals than our DFT code's, gave the d states 1 to 9 points more of the valence edge, in one made the lowest empty state another band's, and moved the d states' centre up by up to 0.4 eV and the anion's p down by up to 0.6 in the five where those were compared, while another choice of orbitals often changes a share by 10 to 60% of itself."}, "notes": ["Our DFT code projects the states on free atoms' orbitals, made orthogonal by Löwdin's method, and our own script averages over energy, so counts and shares are approximate.", "A shell's centre is the mean energy of the middle 80% of its filled states, over all its element's atoms, and its marks are the means around their 10% and 90% points. Its count includes its share of the bonds, so a formally empty shell has one too.", "Energies are from the valence-band top, and states are counted down to −17 eV. A shell may have gaps between its marks, so its centre is a mean and needn't be a level. Weight in a distant band can pull a mark far out, and the centre too.", "The U lowers the filled states of the shell that it acts on and raises the empty ones, so these figures depend on its size.", "The shares of the highest filled and the lowest empty state are means over any states that are degenerate with them. Those within 0.3 eV can differ, since a flatter band nearby can outweigh that state.", "The rest of the states lies in shells that aren't named, such as most elements' outer s, or in no orbital, as between the atoms. Most metals' empty p shells aren't projected on, so their neighbours' counts and shares take in part of that weight.", "The remaining notes are on the crystal's structure and ground state.", "In our tests on five chlorides and bromides, the gap in r²SCAN with a U was up to 1.5 eV too narrow.", "r²SCAN+U can choose the wrong magnetic order, or give one to a crystal that really has none."], "caution": "The crystal's structure or ground state is in some doubt; see the notes after the results.", "structure": {"cell": {"a": 7.239, "b": 10.158, "c": 7.229}, "sites": [["Li", "2a", 0, 0, 0], ["Li", "8m", 0.25, 0.25, 0.233], ["Cr", "2d", 0, 0, 0.5], ["Cl", "4i", 0, 0.2482, 0], ["Cl", "4j", 0, 0.233, 0.5], ["Cl", "8o", 0.2303, 0, 0.2683]], "relaxed_in": "r²SCAN+U (U = 1 eV on Cr)", "starting_structure": "a calculated one from the Materials Project"}, "values": {"filled_shells": {"Cr 3d": {"electrons_per_atom": 4.5, "centre_eV": -1.86, "lower_mark_eV": -4.5, "upper_mark_eV": -0.2}, "Cl 3p": {"electrons_per_atom": 5.6, "centre_eV": -1.6, "lower_mark_eV": -3.1, "upper_mark_eV": -0.4}}, "shares_within_0.3_eV_of_the_valence_band_top_percent": {"Cl 3p": 74, "Cr 3d": 24, "the rest": 1}, "shares_within_0.3_eV_of_the_conduction_band_bottom_percent": {"Cr 3d": 61, "Cl 3p": 34, "the rest": 5}, "shares_of_the_highest_filled_state_percent": {"Cl 3p": 70, "Cr 3d": 28, "the rest": 1}, "shares_of_the_lowest_empty_state_percent": {"Cr 3d": 62, "Cl 3p": 32, "the rest": 7}, "other_spins_edge_below_the_valence_band_top_eV": 0.21, "other_spins_edge_above_the_conduction_band_bottom_eV": 1.29, "top_and_bottom_have_opposite_spins": false}, "ground_state": {"method": "r²SCAN+U", "program": "our DFT code", "energy_above_hull_meV_per_atom": 0, "magnetic_order": "ferromagnetic", "kind_of_order_is_decided_in_this_method": false}, "notes_on_the_results": {"notes": ["The remaining notes are on the crystal's structure and ground state.", "The magnetic order is undecided, since the lowest states are too close to rank with confidence.", "The gap depends on the order: in r²SCAN+U and on the same k-points, another state, with opposed spins and no net moment, has a gap that is 0.07 eV wider."]}, "run_times": {"this_property": ["Our DFT code, r²SCAN+U single point with density of states (14 atoms, 100 k-points, 800-point k-mesh for the density of states, spin-polarised): 37 s on 16 vCPUs (AMD EPYC)."]}}